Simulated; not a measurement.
{"material": "amorphous B₀.₇Ga₀.₃O₁.₂₉N₀.₁₄ on GaAs", "family": "amorphous insulators on silicon, germanium and other cubic channels", "design": {"channel": "GaAs", "host": "B", "guest": "Ga", "share": 0.3, "nitrogen": 0.1}, "what": "one cell of amorphous B₀.₇Ga₀.₃O₁.₂₉N₀.₁₄", "formula": "Ga16B38N8O69", "method": "Quenched from the melt with the learned potential PET-MAD, which also gave the vibrations, and relaxed with its cell in r²SCAN (our DFT code). The gap with vibrations is from one snapshot, so its difference from the gap at rest is noisy. A gap is at Γ. It passes over one filled level for every 20 anions, and up to as many empty ones that are spread over fewer than ten atoms. The optical permittivity is from r²SCAN in VASP.", "check_against_measurements": {"summary": "This method failed its check, against internal photoemission from one group on 12 channels and photoemission from seven groups on silicon. Between channels, a change in the insulator's conduction edge over the channel's valence edge was 0.68 eV off (root mean square), where 0.5 was allowed and predicting no change gives 0.70. A change of insulator was 0.69 eV off for electrons, against 0.64, and 0.87 for holes, against 0.92. Without silica, both were about twice as far off as predicting no change. Against internal photoemission, the conduction edges of insulators other than silica lay 0.5 eV too low on silicon, on average, and 0.5 eV too high on germanium. Barriers for holes were 0.7 eV too high on average, and Al₂O₃'s and HfO₂'s on silicon 0.9 to 2.3 eV too high. Nine of the alloy channels weren't compared, SiGe among them. The channel's gap, which the barrier for electrons subtracts, is unchecked, as are the density, the permittivity and the bonds.", "properties": {}}, "caveats": ["By our own rule, a cell is partly crystallised if its cations' strongest Bragg peak is over half a perfect crystal's. Glassy ones have 0.15 to 0.4 of it, and some lie between.", "The hybrid's gaps of these glasses can miss those of real films by about 2 eV either way. Silica's is 9.9 eV against a measured 8.9 (Afanas'ev and Stesmans, 2000)."], "quench_ps": 14.7, "partly_crystallised": false, "density_g_cm3": 2.594, "optical_permittivity_zz": 2.4, "gap_ev": {"r2scan": 4.198, "hse06": 5.394, "dielectric_dependent_pbe0": 7.838, "dielectric_dependent_pbe0_with_vibrations": 7.18}, "cations": {"B": {"anions_around": 3.0, "median_bond_angstrom": 1.375}, "Ga": {"anions_around": 4.125, "median_bond_angstrom": 1.865}}, "largest_force_left_ev_angstrom": 0.044, "structure_from_learned_potential": {"lattice_angstrom": [[12.074, 0.0, 0.0], [0.0, 12.074, 0.0], [0.0, 0.0, 12.074]], "sites_fractional": [["B", 0.263, 0.9317, 0.4954], ["B", 0.7208, 0.6892, 0.3819], ["B", 0.3779, 0.8583, 0.3434], ["O", 0.8904, 0.706, 0.1119], ["O", 0.6847, 0.9677, 0.365], ["B", 0.7597, 0.2332, 0.0118], ["B", 0.0573, 0.4165, 0.4423], ["B", 0.0598, 0.6819, 0.8391], ["Ga", 0.068, 0.2125, 0.2882], ["O", 0.384, 0.8514, 0.8758], ["O", 0.8069, 0.7451, 0.6757], ["B", 0.3928, 0.6814, 0.4514], ["O", 0.0727, 0.6147, 0.9314], ["N", 0.8605, 0.4645, 0.2313], ["O", 0.6337, 0.6188, 0.3754], ["N", 0.7642, 0.0125, 0.1792], ["O", 0.3542, 0.9552, 0.7137], ["O", 0.8484, 0.268, 0.2685], ["B", 0.5026, 0.896, 0.1684], ["O", 0.0958, 0.7203, 0.472], ["B", 0.0611, 0.3637, 0.6428], ["O", 0.657, 0.4229, 0.6408], ["Ga", 0.6351, 0.0275, 0.8151], ["O", 0.275, 0.0536, 0.9177], ["O", 0.0807, 0.0116, 0.9586], ["B", 0.7971, 0.3665, 0.2378], ["O", 0.0757, 0.5153, 0.0965], ["O", 0.0505, 0.2855, 0.1504], ["O", 0.0173, 0.0444, 0.6724], ["Ga", 0.284, 0.0357, 0.2744], ["O", 0.2961, 0.03, 0.545], ["O", 0.6113, 0.8831, 0.1952], ["O", 0.6508, 0.9493, 0.9459], ["B", 0.9835, 0.9625, 0.2775], ["O", 0.5782, 0.1018, 0.2872], ["O", 0.8331, 0.5055, 0.6586], ["Ga", 0.7745, 0.9957, 0.0244], ["B", 0.471, 0.6053, 0.9211], ["O", 0.2759, 0.3494, 0.8941], ["O", 0.6853, 0.3698, 0.2183], ["B", 0.4705, 0.1921, 0.7471], ["B", 0.3088, 0.2069, 0.3655], ["O", 0.4488, 0.2996, 0.7495], ["O", 0.8782, 0.8802, 0.0172], ["Ga", 0.1492, 0.296, 0.8306], ["B", 0.1647, 0.0598, 0.9013], ["O", 0.6776, 0.5793, 0.0773], ["O", 0.81, 0.3351, 0.007], ["O", 0.6816, 0.6135, 0.602], ["B", 0.8576, 0.4086, 0.9357], ["B", 0.6033, 0.3822, 0.5486], ["B", 0.6863, 0.9569, 0.2416], ["O", 0.9383, 0.1598, 0.813], ["B", 0.9097, 0.7667, 0.7186], ["Ga", 0.1139, 0.9255, 0.0775], ["B", 0.425, 0.9067, 0.784], ["O", 0.2195, 0.8472, 0.5549], ["B", 0.0237, 0.1078, 0.7627], ["O", 0.2278, 0.2687, 0.0709], ["O", 0.4606, 0.5957, 0.4737], ["B", 0.0215, 0.5402, 0.0011], ["O", 0.5817, 0.2737, 0.5458], ["O", 0.0775, 0.5268, 0.4553], ["B", 0.5947, 0.0459, 0.385], ["O", 0.5231, 0.2685, 0.2058], ["O", 0.5335, 0.1352, 0.8175], ["B", 0.3078, 0.3031, 0.9972], ["O", 0.9578, 0.6899, 0.7875], ["B", 0.0633, 0.6293, 0.4095], ["B", 0.6275, 0.2887, 0.1669], ["O", 0.9604, 0.8651, 0.699], ["B", 0.884, 0.4406, 0.7347], ["B", 0.8381, 0.7776, 0.0352], ["O", 0.5396, 0.0593, 0.478], ["O", 0.3409, 0.2627, 0.4561], ["O", 0.1532, 0.3169, 0.6838], ["Ga", 0.8081, 0.8935, 0.456], ["O", 0.8298, 0.403, 0.8262], ["N", 0.7946, 0.1352, 0.9547], ["O", 0.5102, 0.5044, 0.8894], ["O", 0.0361, 0.353, 0.532], ["B", 0.8345, 0.1208, 0.8421], ["O", 0.9923, 0.4111, 0.7207], ["O", 0.6714, 0.2229, 0.085], ["O", 0.8754, 0.9792, 0.5544], ["O", 0.0661, 0.3029, 0.9562], ["O", 0.4679, 0.9113, 0.061], ["O", 0.2352, 0.0064, 0.1365], ["Ga", 0.8435, 0.124, 0.2412], ["B", 0.4929, 0.1761, 0.2594], ["O", 0.0166, 0.644, 0.309], ["O", 0.4168, 0.1351, 0.6529], ["Ga", 0.9355, 0.7576, 0.2536], ["B", 0.6605, 0.6625, 0.0052], ["Ga", 0.7908, 0.5852, 0.1718], ["O", 0.5861, 0.4497, 0.4587], ["O", 0.7839, 0.6997, 0.2865], ["O", 0.1997, 0.1655, 0.3458], ["Ga", 0.3242, 0.9491, 0.0168], ["Ga", 0.0064, 0.435, 0.2021], ["O", 0.1514, 0.7371, 0.8055], ["O", 0.4204, 0.8999, 0.2448], ["O", 0.4302, 0.7701, 0.3903], ["O", 0.0353, 0.8893, 0.2024], ["O", 0.2233, 0.8272, 0.0239], ["O", 0.0603, 0.3663, 0.3387], ["N", 0.7526, 0.7533, 0.4788], ["Ga", 0.2637, 0.7366, 0.9049], ["Ga", 0.5488, 0.8356, 0.9326], ["O", 0.7744, 0.0601, 0.7676], ["B", 0.3547, 0.0387, 0.6402], ["B", 0.9441, 0.9612, 0.6406], ["O", 0.9193, 0.4954, 0.9752], ["N", 0.5563, 0.6862, 0.9529], ["Ga", 0.4399, 0.3765, 0.8769], ["O", 0.2849, 0.6736, 0.4855], ["N", 0.3831, 0.1531, 0.2909], ["B", 0.5629, 0.5581, 0.4411], ["O", 0.3594, 0.6255, 0.9187], ["B", 0.7484, 0.7059, 0.5879], ["B", 0.7217, 0.5141, 0.6384], ["B", 0.1158, 0.2859, 0.0545], ["O", 0.9124, 0.8908, 0.3381], ["N", 0.2843, 0.9197, 0.3787], ["B", 0.2002, 0.7463, 0.504], ["N", 0.9847, 0.0797, 0.2836], ["O", 0.1313, 0.1294, 0.8096], ["O", 0.5385, 0.9041, 0.7765], ["O", 0.7432, 0.7423, 0.9843], ["O", 0.4176, 0.3015, 0.0094], ["Ga", 0.4644, 0.1936, 0.5092]]}, "structure_after_r2scan": {"lattice_angstrom": [[11.87, 0.108, -0.316], [0.108, 11.729, 0.194], [-0.316, 0.194, 12.62]], "sites_fractional": [["B", 0.2881, 0.9203, 0.4848], ["B", 0.7364, 0.675, 0.381], ["B", 0.3897, 0.8431, 0.3348], ["O", 0.8882, 0.7009, 0.1189], ["O", 0.6985, 0.9632, 0.3538], ["B", 0.7647, 0.2466, 0.9918], ["B", 0.0611, 0.406, 0.4451], ["B", 0.0492, 0.6935, 0.8518], ["Ga", 0.0727, 0.2109, 0.2938], ["O", 0.369, 0.8587, 0.8768], ["O", 0.8067, 0.752, 0.6639], ["B", 0.4134, 0.6597, 0.4406], ["O", 0.0651, 0.6352, 0.9497], ["N", 0.8663, 0.4596, 0.2316], ["O", 0.657, 0.5936, 0.3762], ["N", 0.765, 0.0116, 0.1729], ["O", 0.3275, 0.9713, 0.7175], ["O", 0.8647, 0.2588, 0.2787], ["B", 0.5014, 0.8876, 0.1647], ["O", 0.1143, 0.7143, 0.4609], ["B", 0.0164, 0.3637, 0.6274], ["O", 0.6433, 0.4236, 0.6636], ["Ga", 0.6216, 0.0372, 0.8181], ["O", 0.263, 0.0615, 0.9291], ["O", 0.0673, 0.0158, 0.9625], ["B", 0.8074, 0.3584, 0.2445], ["O", 0.0851, 0.534, 0.1136], ["O", 0.0581, 0.294, 0.1633], ["O", 0.0033, 0.0624, 0.6719], ["Ga", 0.2877, 0.0346, 0.2711], ["O", 0.316, 0.021, 0.5325], ["O", 0.613, 0.8786, 0.1946], ["O", 0.6394, 0.9569, 0.9473], ["B", 0.996, 0.9509, 0.2796], ["O", 0.594, 0.1158, 0.2872], ["O", 0.789, 0.5187, 0.7509], ["Ga", 0.7697, 0.0004, 0.0232], ["B", 0.4613, 0.6046, 0.9174], ["O", 0.2393, 0.3633, 0.8908], ["O", 0.6919, 0.3555, 0.2252], ["B", 0.4556, 0.204, 0.7359], ["B", 0.3271, 0.2053, 0.3528], ["O", 0.4051, 0.3059, 0.7367], ["O", 0.8779, 0.8801, 0.0222], ["Ga", 0.0984, 0.3136, 0.844], ["B", 0.1503, 0.0667, 0.9084], ["O", 0.6665, 0.5794, 0.0847], ["O", 0.8047, 0.3498, 0.9571], ["O", 0.6881, 0.6071, 0.5986], ["B", 0.8937, 0.416, 0.9373], ["B", 0.6142, 0.3701, 0.5709], ["B", 0.6923, 0.9522, 0.2351], ["O", 0.9217, 0.1741, 0.8046], ["B", 0.9019, 0.7764, 0.7232], ["Ga", 0.102, 0.9234, 0.0787], ["B", 0.402, 0.919, 0.7884], ["O", 0.2528, 0.8295, 0.5427], ["B", 0.0103, 0.1202, 0.7617], ["O", 0.224, 0.278, 0.0685], ["O", 0.4842, 0.571, 0.4676], ["B", 0.0248, 0.5576, 0.0215], ["O", 0.5889, 0.2599, 0.5798], ["O", 0.0825, 0.5175, 0.4676], ["B", 0.6121, 0.0476, 0.3764], ["O", 0.527, 0.2631, 0.1736], ["O", 0.5296, 0.1599, 0.8099], ["B", 0.2886, 0.3121, 0.9861], ["O", 0.9454, 0.6974, 0.7977], ["B", 0.0758, 0.6181, 0.411], ["B", 0.6361, 0.2906, 0.1534], ["O", 0.9498, 0.8798, 0.7123], ["B", 0.885, 0.456, 0.744], ["B", 0.8354, 0.7759, 0.0412], ["O", 0.5622, 0.054, 0.4671], ["O", 0.3689, 0.2601, 0.438], ["O", 0.0926, 0.3251, 0.7013], ["Ga", 0.8237, 0.8839, 0.4496], ["O", 0.9436, 0.4184, 0.836], ["N", 0.7937, 0.1393, 0.9487], ["O", 0.4946, 0.5066, 0.8716], ["O", 0.0291, 0.3345, 0.5227], ["B", 0.8249, 0.1242, 0.8401], ["O", 0.9222, 0.4299, 0.6469], ["O", 0.6869, 0.2442, 0.07], ["O", 0.8813, 0.9767, 0.5456], ["O", 0.0421, 0.2974, 0.9772], ["O", 0.4628, 0.9113, 0.0613], ["O", 0.2248, 0.0069, 0.1411], ["Ga", 0.852, 0.1154, 0.2406], ["B", 0.5009, 0.1808, 0.2442], ["O", 0.0287, 0.6262, 0.3105], ["O", 0.4205, 0.1337, 0.6438], ["Ga", 0.9429, 0.7471, 0.2539], ["B", 0.6532, 0.6619, 0.0079], ["Ga", 0.7859, 0.5821, 0.175], ["O", 0.6218, 0.4259, 0.4742], ["O", 0.7907, 0.6951, 0.2875], ["O", 0.214, 0.1625, 0.3446], ["Ga", 0.3132, 0.9559, 0.0296], ["Ga", 0.0188, 0.4491, 0.2155], ["O", 0.1403, 0.7445, 0.8145], ["O", 0.4188, 0.8791, 0.234], ["O", 0.448, 0.7518, 0.3817], ["O", 0.0383, 0.8773, 0.2037], ["O", 0.2171, 0.8282, 0.029], ["O", 0.0752, 0.3664, 0.3448], ["N", 0.7681, 0.7394, 0.4732], ["Ga", 0.2554, 0.7435, 0.9138], ["Ga", 0.5354, 0.8411, 0.9324], ["O", 0.7626, 0.0585, 0.7729], ["B", 0.3515, 0.0403, 0.6341], ["B", 0.9385, 0.9712, 0.641], ["O", 0.9233, 0.5015, 0.003], ["N", 0.5492, 0.6858, 0.9485], ["Ga", 0.4101, 0.3826, 0.8589], ["O", 0.304, 0.6517, 0.4694], ["N", 0.3906, 0.1551, 0.2734], ["B", 0.5903, 0.5345, 0.4439], ["O", 0.3484, 0.6235, 0.9284], ["B", 0.7557, 0.6997, 0.5807], ["B", 0.7052, 0.5186, 0.6719], ["B", 0.1091, 0.2889, 0.0667], ["O", 0.9295, 0.8782, 0.342], ["N", 0.3037, 0.9128, 0.3732], ["B", 0.224, 0.7312, 0.4909], ["N", 0.9982, 0.0704, 0.2827], ["O", 0.115, 0.1374, 0.8178], ["O", 0.5177, 0.9179, 0.7819], ["O", 0.7378, 0.7425, 0.9902], ["O", 0.4009, 0.3053, 0.987], ["Ga", 0.4838, 0.1829, 0.5086]]}, "run_times": ["r²SCAN and HSE06 on the channel's crystal in our DFT code (8 atoms): 46 s on 16 vCPUs (Intel Xeon).", "melt, quench and vibrations of the glass with PET-MAD, 6 runs (131 atoms): 2,959 to 3,102 s each on 4 vCPUs (AMD EPYC).", "r²SCAN relaxation of the glass in our DFT code, 6 runs (131 atoms): 230 to 887 s each on 16 vCPUs (AMD EPYC, Intel Xeon).", "levels of the glass in our DFT code, once with HSE06 and twice with dielectric-dependent PBE0, 6 runs (131 atoms): 366 to 806 s each on 16 vCPUs (AMD EPYC, Intel Xeon).", "melt and quench of the insulator on the channel with PET-MAD, 10 runs (267 atoms): 1,077 to 2,590 s each on 16 vCPUs (AMD EPYC).", "r²SCAN relaxation of the stack in our DFT code, 10 runs (267 atoms): 258 to 478 s each on 16 vCPUs (AMD EPYC, Intel Xeon)."]}